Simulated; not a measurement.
{"formula": "La5YAg6", "space_group": "Cmmm", "property": "orbital make-up of the electronic states", "method": {"name": "r²SCAN, with Löwdin's projections of the states", "program": "our DFT code", "known_error": "In our tests on 61 crystals, our DFT code and VASP agreed within 0.05 eV on a centre and 1 point on a share nine times in ten, but another choice of orbitals often changes a share by 10 to 60% of itself, and typically moves a centre by 0.1 eV, or by 0.3 for an early metal's d and 0.7 for a metal's p."}, "notes": ["Our DFT code projects the states on free atoms' orbitals, made orthogonal by Löwdin's method, and our own script averages over energy, so counts and shares are approximate.", "A shell's centre is the mean energy of the middle 80% of its filled states, over all its element's atoms, and its marks are the means around their 10% and 90% points. Its count includes its share of the bonds, so a formally empty shell has one too.", "Energies are from the Fermi level, and states are counted down to −12 eV, or −17 for La 5d and Y 4d. A shell may have gaps between its marks, so its centre is a mean and needn't be a level. Weight in a distant band can pull a mark far out, and the centre too.", "Densities of states are of both spins, and are converged to about 5%, except beside narrow peaks and in dips. Those at the Fermi level are averaged over about 0.1 eV, so beside a steep edge they take in its tail.", "The rest of the states lies in shells that aren't named, such as most elements' outer s, or in no orbital, as between the atoms. Most metals' empty p shells aren't projected on, so their neighbours' counts and shares take in part of that weight.", "The d shells of La and Y are wide enough to take in part of the neighbours' states, so their weight in the filled states and at the Fermi level can be too high.", "The f shell of La is empty in the free atom, so its count is mixed in from other states, and its weight in the filled states and at the Fermi level depends much on the projection."], "values": {"filled_shells": {"La 5d": {"electrons_per_atom": 2.3, "centre_eV": -1.74, "lower_mark_eV": -5.0, "upper_mark_eV": -0.2}, "La 4f": {"electrons_per_atom": 0.1, "centre_eV": -1.52, "lower_mark_eV": -5.2, "upper_mark_eV": -0.1}, "Y 4d": {"electrons_per_atom": 1.9, "centre_eV": -1.8, "lower_mark_eV": -5.1, "upper_mark_eV": -0.2}, "Ag 4d": {"electrons_per_atom": 9.7, "centre_eV": -5.09, "lower_mark_eV": -5.4, "upper_mark_eV": -4.7}}, "states_at_the_fermi_level_per_eV_per_atom": 0.77, "mean_states_per_eV_per_atom_in_ranges_from_the_fermi_level": {"−1.5 to 0 eV": 0.63, "−0.3 to 0 eV": 0.74, "0 to 0.3 eV": 1.04, "0 to 1.5 eV": 1.31}, "shares_at_the_fermi_level_percent": {"La 5d": 60, "Y 4d": 9, "La 4f": 6, "Ag 4d": 4, "the rest": 20}, "states_at_the_fermi_level_per_eV_per_atom_of_its_element": {"La 5d": 1.12, "La 4f": 0.12, "Y 4d": 0.8, "Ag 4d": 0.066}}, "structure": {"cell": {"a": 5.339, "b": 16.084, "c": 7.574}, "sites": [["La", "2a", 0, 0, 0], ["La", "4i", 0, 0.3311, 0], ["La", "4j", 0, 0.3326, 0.5], ["Y", "2d", 0, 0, 0.5], ["Ag", "4l", 0, 0.5, 0.2661], ["Ag", "8n", 0, 0.1595, 0.2575]], "relaxed_in": "r²SCAN", "starting_structure": "a calculated one from the Alexandria database"}, "ground_state": {"method": "r²SCAN", "program": "our DFT code", "energy_above_hull_meV_per_atom": 12, "magnetic_order": "none"}, "notes_on_the_results": {"notes": ["Within 1.5 eV of the Fermi level the density of states, per eV and atom and averaged over about 0.1 eV, is highest (2.90) at the upper end of that range. Within 1.5 eV of the Fermi level it is lowest (0.22) at the lower end of that range."]}, "run_times": {"this_property": ["Our DFT code, r²SCAN single point with density of states (12 atoms, 245 k-points, 1,521-point k-mesh for the density of states): 61 s on 16 vCPUs (AMD EPYC)."]}}